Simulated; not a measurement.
{"formula": "Cs2PbCoBr6", "space_group": "C2/m", "property": "magnetic ground state among collinear orders", "method": {"name": "r²SCAN+U+rVV10 (U = 2.3 eV on Co)", "program": "dft", "known_error": "On oxides and halides with a U in our tests, it told rightly whether a magnet has a net moment or is an antiferromagnet in 158 of 184, missed measured ordered moments by 0.3 μB on average, and gave an order to 10 of 11 that really have none. Its competing phases and elements may have used any of our builds. Put on one zero, their energies agreed within 0.13 meV per atom in nine of ten, but about one magnetic run in fifty ended in another state."}, "notes": ["The moments are spins alone, and a site's is that within a sphere whose radius is about 0.4 of its atom's shortest bond.", "A label such as Br2 counts that element's sites, in the structure's order.", "The values with spin–orbit coupling rest on a further run, with no atom moved and the spins started along c. All the others leave it out.", "In our tests on five chlorides and bromides, the gap in r²SCAN with a U was up to 1.5 eV too narrow.", "With a U, an order of the d orbitals can distort a crystal far more than it really does."], "caution": "Some of these results are doubtful; see the notes after them.", "values": {"magnetic_order": "antiferromagnetic", "kind_of_order_is_decided_in_this_method": true, "net_moment_μB_per_formula_unit": 0.0, "site_moments_μB": {"Co": [2.68, -2.68], "Br2": [0.03, -0.03], "Br1": [0.03, -0.03]}, "with_spin_orbit": {"sizes_of_spin_moments_μB": {"Co": 2.68}}, "without_it_on_the_same_k_points": {"sizes_of_spin_moments_μB": {"Co": 2.68}}, "list_of_orders": [{"order": "the ground state's order (spins opposed in all of the Co–Co pairs at 7.03 Å and half at 7.60 Å)", "energy_meV_per_magnetic_atom": -1.6}, {"order": "spins opposed in all of the Co–Co pairs at 7.03 Å and all at 7.60 Å", "energy_meV_per_magnetic_atom": -1.6}, {"order": "spins opposed in none of the Co–Co pairs at 7.03 Å and half at 7.60 Å", "energy_meV_per_magnetic_atom": -1.6}, {"order": "spins opposed in none of the Co–Co pairs at 7.03 Å and all at 7.60 Å", "energy_meV_per_magnetic_atom": -1.5}, {"order": "parallel spins", "energy_meV_per_magnetic_atom": 0}]}, "structure": {"cell": {"a": 13.145, "b": 7.625, "c": 7.029, "beta": 95.8}, "sites": [["Cs", "4i", 0.3292, 0, 0.2628], ["Pb", "2a", 0, 0, 0], ["Co", "2c", 0, 0, 0.5], ["Br", "4i", 0.1696, 0, 0.7503], ["Br", "8j", 0.0817, 0.2474, 0.3048]], "relaxed_in": "r²SCAN+U+rVV10 (U = 2.3 eV on Co)", "starting_structure": "a calculated one from the Alexandria database"}, "ground_state": {"method": "r²SCAN+U+rVV10", "program": "dft", "energy_above_hull_meV_per_atom": 40}, "notes_on_the_results": {"notes": ["By their coarse meshes of k-points, the list's energies can be several meV off.", "The crystal's relaxation began in space group P-3m1 with 10 atoms in the primitive cell, and didn't keep that symmetry.", "Spins are opposed in all of the Co–Co pairs at 7.03 Å and in half at 7.60 Å. The spins form alternating (−1 1 1) layers, 4.9 Å apart. With its spins parallel, the net moment is 3.00 μB per formula unit, which counts the spin outside the spheres too. The spins lie 7.0 Å or more apart and hardly couple, so they would be paramagnetic at all but the lowest temperatures.", "This is the lowest state found from 11 collinear starts. The list's distances and energies, per Co, are from rougher runs with fewer k-points, on the structure relaxed from parallel spins. With the full k-points, and relaxed only where that promised a gain, this state lies 1.6 meV per Co below parallel spins. Relaxing this order promised next to no gain, so its structure is the one to which the parallel start relaxed. The list leaves out further states, from −0.1 up.", "The electrons with a U may settle in several states, and this is the lowest that a search found in this cell. The orbitals with a U have less symmetry than the starting structure, and the atoms were free to follow."]}}